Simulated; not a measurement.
{"formula": "AgAlGe2O6", "space_group": "C2/c", "property": "point defect", "of": {"defect": "O vacancy", "site": ["O", "8f", 0.1233, 0.1125, 0.6932]}, "method": {"name": "HSE06 supercell at one k-point, with the atoms held where r²SCAN left them after a search in PBEsol, and corrected for its size", "program": "VASP 6.6.1, with our DFT code for the band gap and the permittivities, and pydefect 0.10.1 for the correction", "known_error": "Seven anion vacancies' levels were 0.5 eV from measured ones on average."}, "notes": ["VASP then ran HSE06 on one of the defect's structures and on the perfect cell, with the atoms held. Those are the states that were stable in r²SCAN or might become so, and the hybrid hasn't tested any other charge. The valence-band top is the perfect cell's highest level, moved by r²SCAN's step from its k-point to the true top, and the gap of 3.2 eV is HSE06's by our DFT code.", "Only the nearest neighbours are listed, so longer bonds may be left out.", "The remaining notes are on the crystal's structure and ground state.", "r²SCAN puts Cu's and Ag's filled d levels too high, so such a compound's gap is typically 0.8 to 1.5 eV too narrow, and can close."], "caution": "Some of these results are doubtful; see the notes after them.", "structure": {"cell": {"a": 9.997, "b": 10.932, "c": 5.432, "beta": 112.04}, "sites": [["Ag", "4e", 0, 0.0978, 0.25], ["Al", "4e", 0, 0.7855, 0.25], ["Ge", "8f", 0.1907, 0.417, 0.1875], ["O", "8f", 0.0928, 0.2894, 0.045], ["O", "8f", 0.1233, 0.1125, 0.6932], ["O", "8f", 0.1537, 0.4577, 0.4688]], "relaxed_in": "r²SCAN", "starting_structure": "a calculated one from the Alexandria database"}, "values": {"host_band_gap_eV": 3.24, "stable_charges": [0], "further_charges_may_be_stable": true, "transition_levels": []}, "ground_state": {"method": "r²SCAN", "program": "our DFT code", "energy_above_hull_meV_per_atom": 75, "magnetic_order": "none"}, "notes_on_the_results": {"notes": ["Charges from +2 to 0 were calculated, in a supercell of 80 atoms whose images lie 10.2 Å apart. There, at one mean-value k-point, away from Γ, VASP relaxed eight defect structures with PBEsol, and then, with r²SCAN, the best at each charge that the defect held. A relaxation stops, often at its first step in the second functional, once it is predicted to gain under 4 meV more in the first or 8 meV in the second, and that gain is counted. One that runs out of steps may have up to 50 meV left. The size correction (after Kumagai and Oba) uses a static permittivity of 6.1 to 8.9 by axis. Of three sites it is on the one that is lowest at a charge of +2, by 0.50 and 1.12 eV in PBEsol. Its other charges were started only there, and on another site its levels may differ.", "The defect is neutral at every Fermi level, with no level found in the gap. No positive state was found to be stable in the gap. No negative state was found to be stable in the gap.", "Counting from the valence-band top, the study from r²SCAN's energies, in the same gap, has no level in the gap.", "At a charge of 0, one Ag atom nearby moves 1.0 Å towards the site, and then has 3 O at 2.35 to 2.54 Å, 1 Ge at 2.61 Å, 1 Ag at 2.70 Å and 1 Al at 2.85 Å, while one other Ag atom moves 0.9 Å towards the site.", "No run was made at a negative charge, since the search stops where PBEsol shows no level of the defect's own for more electrons, so such a state isn't ruled out.", "HSE06 often makes so wide a gap too narrow, by a few tenths of an eV or, in the widest, by over 2 eV, so levels may lie further from one edge or both than is given, and one just inside the true gap may be missed."]}, "run_times": {"this_property": ["Our DFT code, r²SCAN single point (20 atoms, 36 k-points): 11 s on 4 vCPUs (AMD EPYC).", "Our DFT code, HSE06 single point with band energies (20 atoms, 36 k-points, bands at 1 k-point): 84 s on 16 vCPUs (AMD EPYC).", "Our DFT code, r²SCAN single point with band energies (20 atoms, 75 k-points, bands at 4 k-points): 15 s on 4 vCPUs (AMD EPYC).", "Our DFT code, r²SCAN DFPT Γ-point phonons, permittivity and Born charges with their ground state (20 atoms, 60 k-points, further k-points of its own for the field's response): 91 s on 16 vCPUs (AMD EPYC).", "pydefect, finite-size charge corrections, 5 runs: 2 to 3 s each on 4 vCPUs (AMD EPYC), summing to 11 s.", "Its runs, timed or not, include those on the perfect crystal, and the semilocal search for the defect's structures."]}}